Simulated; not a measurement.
{"formula": "SrBiO2Br", "space_group": "Cmcm", "property": "point defect", "of": {"defect": "Sr vacancy"}, "method": {"name": "r²SCAN supercell at one k-point, searched from several starting structures in PBEsol, corrected for its size, and set against HSE06's band edges", "program": "VASP 6.6.1, with our DFT code for the band edges and the permittivity, and pydefect 0.10.1 for the correction", "known_error": "This sort of defect wasn't checked systematically, but donors' levels deeper than 0.1 eV were 0.4 eV from measured ones on average, and anion vacancies' 0.6 eV, and localised holes were up to 0.8 eV too deep; formation energies were 0.5 eV off for Schottky and Frenkel pairs, nearly all in halides, and a like calculation of neutral oxygen vacancies was 0.8 eV off."}, "notes": ["Charges from +4 to −2 were calculated, in a supercell of 60 atoms whose images lie 11.3 Å apart. There, at one mean-value k-point, away from Γ, VASP relaxed 50 defect structures with PBEsol, and then, with r²SCAN, the best at each charge that the defect held. A relaxation stops, often at its first step in the second functional, once it is predicted to gain under 4 meV more in the first or 8 meV in the second, and that gain is counted. One that runs out of steps may have up to 50 meV left. The size correction (after Kumagai and Oba) uses a static permittivity of 9.1 to 16.6 by axis.", "Each charge's spin was chosen at a k-point that splits degenerate levels, and in PBEsol unless another came close there, so a higher one may be the true one. Only the nearest neighbours are listed, so longer bonds may be left out. In such a compound of Bi, HSE06's gap may be too wide as well as too narrow, and the levels' depths err with it. The edges' error also passes into the formation energies of charged states, and of those with a shallow or localised carrier.", "The remaining notes are on the crystal's structure and ground state.", "With spin–orbit coupling a gap in r²SCAN is usually too narrow, so it needn't be nearer the real one than the gap without."], "caution": "Some of these results are doubtful; see the notes after them.", "values": {"host_band_gap_eV": 4.25, "stable_charges": null, "transition_levels": [{"charges": "0/-1", "above_valence_band_eV": null, "below_conduction_band_eV": null}, {"charges": "-1/-2", "above_valence_band_eV": 1.14, "below_conduction_band_eV": 3.11, "kind": "hole localised at the defect"}], "formation_energy_with_fermi_level_at_valence_band_top_eV": {"+2": 2.2, "0": null, "-1": 4.09, "-2": 5.23}, "formation_energy_with_fermi_level_in_mid_gap_eV": 0.98, "growth_for_these_energies": {"favours_the_defect": "most", "chemical_potentials_from_elements_at_0_K_eV": {"Sr": -5.77}, "in_equilibrium_with": ["Br₂ gas at 1000 K and 1 bar", "O₂ gas at 1000 K and 1 bar", "solid Bi₂₄O₃₁Br₁₀ from the Materials Project"]}, "opposite_growth": {"chemical_potentials_from_elements_at_0_K_eV": {"Sr": -3.4}, "in_equilibrium_with": ["elemental Bi", "solid Sr₃BiO₃Br₃ (structure by analogy)", "solid SrO from the Materials Project"], "adds_to_formation_energy_eV": 2.37}, "unpaired_electrons": {"-1": 1, "-2": 0}, "capture_of_a_carrier": {"charge_before": -1, "captures": "electron", "zero_phonon_line_eV": 3.11, "relaxation_energy_eV": 1.42, "mean_phonon_energy_meV": 48, "huang_rhys_factor": 29.6, "classical_barrier_to_nonradiative_capture_eV": 0.51, "emission_peak_if_radiative_eV": 1.7, "emission_width_at_300_K_eV": 0.72}}, "structure": {"cell": {"a": 5.8, "b": 12.925, "c": 5.674}, "sites": [["Sr", "4c", 0, 0.1029, 0.25], ["Bi", "4c", 0, 0.4217, 0.25], ["O", "8e", 0.268, 0, 0], ["Br", "4c", 0, 0.7555, 0.25]], "relaxed_in": "r²SCAN", "starting_structure": "a measured one from the Crystallography Open Database"}, "ground_state": {"method": "r²SCAN", "program": "our DFT code", "energy_above_hull_meV_per_atom": 0, "magnetic_order": "none"}, "notes_on_the_results": {"notes": ["Aligned by the mean electrostatic potential, HSE06's valence-band top lies 0.45 eV below r²SCAN's, and its conduction-band bottom 0.17 eV above r²SCAN's, whose gap is 3.63 eV with the supercell's settings. These values leave out spin–orbit coupling, which narrows the ground state's gap by 0.23 eV. Unless it is said below, a deep level stays put while those edges move, so its depth changes by that edge's shift.", "The level (0/−1) isn't given: a further hole may well be held like the one before it, but this method can't show how deeply. At the level (−1/−2) the hole is localised on a pair of O that were 2.66 Å apart. Its energy is taken from the orbital that it empties, in the distorted cell with that orbital filled, since r²SCAN would spread it out, and moves with the valence-band top from r²SCAN to HSE06.", "At a charge of −2, its 4 nearest O (at first 2.49 Å away) move about 0.2 Å outwards. At a charge of +2, with two unpaired electrons and 93% of the atoms' spin on two O, one O atom nearby moves 1.1 Å towards the site, and then has 1 O at 1.23 Å, while one other O atom moves 1.1 Å towards the site. At a charge of −1 the defect has the localised hole. It is shared by two O, which close from 2.66 to 2.29 Å and hold 52% and 40% of its orbital.", "At a charge of +4 it or the atoms near it can rearrange, but the best such structure that was found misses being stable by 0.10 eV where it comes nearest: one Br atom nearby moves 3.9 Å, into the empty site, and then has 4 O at 1.84 Å.", "At a charge of −1 the defect can capture an electron from the conduction-band bottom, which frees 3.11 eV. The atoms then move, by 4.5 amu^½ Å in mass-weighted distance, and give 1.42 eV to phonons, so the emission peaks at 1.70 eV. Of that relaxation, 0.26 eV is the correction for the cell's size, mostly for the ions' polarisation beyond it. The motion and its forces are only those within the cell. By the forces that set off that motion, the phonons' mean energy is 48 meV, and so the Huang–Rhys factor is 30. That makes the band 0.61 eV wide at half its height in the cold, and 0.72 eV at 300 K. The two states' parabolas cross 0.51 eV up, which is the classical barrier to capture without light. Any error in HSE06's gap passes into these energies. Stiff modes rule the phonons' mean energy, so the Huang–Rhys factor is a lower bound. The electron is taken from its band's edge, though by this method it first traps itself in this crystal, by 0.17 eV, which would lower the zero-phonon line by as much. In our tests in GaN, this method's emission peaks were 0.15 to 0.9 eV too low.", "At a charge of +4 at least one starting structure didn't settle, or rearranged the whole cell, and is left out. At a charge of 0 or above, the vacancy's holes can bond the anions around it in many ways. So further starting structures brought those anions together, or moved one towards the empty site. The most promising new structures, if any, were also relaxed in r²SCAN, and count where it finds them clearly lower. A still lower one isn't ruled out.", "These further numbers aren't settled. By r²SCAN's own states, at +4, +3, +2, +1, 0, −1 and −2, without the trapped one, the metastable (0/−1) lies 0.64 eV above the valence-band top, and (+1/−2) lies 0.78 eV above the valence-band top. A carrier in a wide orbital is counted from its band edge there, and moves with it from r²SCAN to HSE06. The energy of so spread a hole depends on the cell. At its one k-point, the perfect crystal's highest filled level lies 0.02 eV below the valence-band top.", "With the Fermi level at the valence-band top, Bi on Sr's site and a distant vacancy of Bi together cost 0.5 eV less, so there this vacancy may turn into such a pair. By this method a hole also traps itself in the perfect crystal, by perhaps 0.29 eV, so no more than the rest of its depth binds it to the defect. Whether a charge more positive than 0 is stable isn't known, since that turns on an energy that this method can't give.", "These numbers aren't settled, and are only for information. The charges that came out stable are +2, −1 and −2. With the Fermi level at the valence-band top, the formation energy came out at 2.30 eV at a charge of +4, 2.33 eV at +3, 2.88 eV at +1 and 3.90 eV or less at 0. A bound isn't a run's energy, but that of the next charge with a weakly bound carrier added. Counted from the valence-band top, the runs put the level (+2/−1) at 0.63 eV.", "Br₂ and O₂ are taken as no richer than at 1000 K and 1 bar, and all else is at 0 K. With the Fermi level less than 1.64 eV below the conduction-band bottom its energy is below zero, so it would form until it had pushed the Fermi level back.", "The remaining notes are on the crystal's structure and ground state.", "Without spin–orbit coupling, a wide gap in r²SCAN of an oxide of Bi is typically within about 10% of the measured edge of absorption."]}, "run_times": {"this_property": ["Our DFT code, r²SCAN single point (10 atoms, 48 k-points): 7 s on 4 vCPUs (AMD EPYC).", "Our DFT code, HSE06 single point with band energies (10 atoms, 36 k-points, bands at 2 k-points): 43 s on 16 vCPUs (Intel Xeon).", "Our DFT code, r²SCAN single point with band energies (10 atoms, 90 k-points, bands at 4 k-points): 9 s on 4 vCPUs (Intel Xeon).", "Our DFT code, r²SCAN DFPT Γ-point phonons, permittivity and Born charges with their ground state (10 atoms, 48 k-points, further k-points of its own for the field's response): 22 s on 16 vCPUs (AMD EPYC).", "pydefect, finite-size charge corrections, 61 runs: 2 to 5 s each on 4 vCPUs (AMD EPYC), summing to 2.4 min.", "Its runs, timed or not, include those on the perfect crystal, and any on an element, but not those behind its hull of competing phases."]}}